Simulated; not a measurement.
{"formula": "InSiTe3", "space_group": "P-31m", "property": "self-trapping of a carrier as a small polaron", "of": {"carrier": "electron"}, "method": {"name": "r²SCAN+rVV10 supercell at one k-point, searched from several distortions in PBEsol, with the carrier's self-interaction avoided by taking its energy from an orbital of the distorted, neutral cell and its forces from a run with a twentieth of it", "program": "VASP 6.6.1, with our DFT code for the permittivities", "known_error": "In 34 cases in oxides and halides, of which only three were free holes, it agreed with measurement on whether a carrier traps itself."}, "notes": ["A starting distortion around a single atom was calculated for In, and for no other element.", "The values leave out spin–orbit coupling.", "The remaining notes are on the crystal's structure and ground state.", "Without spin–orbit coupling, a narrow gap in r²SCAN+rVV10 of a compound of Sb, Te, Hg or Tl can be too wide as well as too narrow.", "With spin–orbit coupling a gap in r²SCAN+rVV10 is usually too narrow, so it needn't be nearer the real one than the gap without."], "values": {"trapping_energy_eV": 0.0}, "structure": {"cell": {"a": 7.076, "c": 7.212}, "sites": [["In", "2c", "1/3", "2/3", 0], ["Si", "2e", 0, 0, 0.1602], ["Te", "6k", 0.3389, 0, 0.2627]], "relaxed_in": "r²SCAN+rVV10", "starting_structure": "a calculated one from the Materials Project"}, "ground_state": {"method": "r²SCAN+rVV10", "program": "our DFT code", "energy_above_hull_meV_per_atom": 0, "magnetic_order": "none"}, "notes_on_the_results": {"notes": ["The supercell has 50 atoms, and its images lie 10.1 Å apart. In that cell, at one mean-value k-point, away from Γ, VASP relaxed four starting distortions with PBEsol, in which none bound the electron, and then the likeliest of them with r²SCAN+rVV10. In r²SCAN+rVV10, at that k-point, the undistorted cell's lowest empty orbital is 52% on Te and 46% on In, counting only what lies within spheres about the atoms, which would miss much of it if it is s-like.", "No self-trapped electron was found. From the likeliest starting structure it spread too far to count as localised in both functionals, even when the forces that it exerts on the atoms were artificially increased. So the trapping energy is given as 0. A large polaron, wider than the cell, isn't ruled out."]}, "run_times": {"this_property": ["Our DFT code, r²SCAN single point, 2 runs (10 atoms): 5 s (4×4×4 k-mesh) and 7 s (150 k-points) on 4 vCPUs (AMD EPYC).", "Our DFT code, r²SCAN single point with band energies (10 atoms, 81 k-points, bands at 66 k-points): 5 s on 16 vCPUs (AMD EPYC).", "Our DFT code, r²SCAN single point with band energies, 3 runs (10 atoms, 81 k-points): from 7 s (bands at 21 k-points) to 8 s (bands at 33 k-points) on 4 vCPUs (AMD EPYC), summing to 23 s.", "Our DFT code, r²SCAN DFPT Γ-point phonons, permittivity and Born charges with their ground state (10 atoms, 81 k-points, 192-point k-mesh for the density and further k-points of its own for the field's response): 76 s on 16 vCPUs (AMD EPYC).", "pydefect, finite-size charge corrections: 4 s on 4 vCPUs (AMD EPYC)."]}}